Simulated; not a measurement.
{"formula": "Y4MnIn", "space_group": "C2/m", "property": "Bader charges", "method": {"name": "r²SCAN, with Bader's analysis of the density", "program": "our DFT code", "known_error": "In our tests on over 100 crystals, our DFT code's and VASP's mean charges of an element differed by 0.01 e in the median, and by about 0.3 e at most, in perchlorates, where our DFT code's match a calculation with all the electrons."}, "notes": ["Sites are numbered by element in the order of the structure's list, and are given only where an element's atoms differ by 0.05 e or more.", "A Bader charge is not an oxidation state: in a salt it's usually smaller, and in an alloy it also counts how the atoms share the space.", "Our own script averages the atoms' charges, and gives any maximum of the density on a bond between two like atoms of a non-metal or metalloid to those atoms.", "Electrons between the atoms, as in an electride, count as an atom's unless the density has a maximum there.", "The remaining notes are on the crystal's structure and ground state.", "r²SCAN can give a metal moments that are too large, or that the real one lacks, and can choose the wrong order."], "values": {"mean_charges_e": {"Y": 1.1, "Mn": -1.97, "In": -2.44}, "charges_of_unlike_sites_e": {"Y1": 0.83, "Y2": 1.17, "Y3": 1.19, "Y4": 1.22}, "mean_basin_volumes_Å3": {"Y": 22.4, "Mn": 31.0, "In": 47.7}}, "structure": {"cell": {"a": 16.897, "b": 5.608, "c": 7.957, "beta": 116.8}, "sites": [["Y", "4i", 0.0229, 0, 0.7224], ["Y", "4i", 0.1712, 0, 0.2197], ["Y", "4i", 0.3504, 0, 0.0888], ["Y", "4i", 0.3904, 0, 0.5915], ["Mn", "4g", 0, 0.2827, 0], ["In", "4i", 0.1969, 0, 0.66]], "relaxed_in": "r²SCAN", "starting_structure": "a calculated one from the Alexandria database"}, "ground_state": {"method": "r²SCAN", "program": "our DFT code", "energy_above_hull_meV_per_atom": 61, "magnetic_order": "antiferromagnetic"}, "notes_on_the_results": {"notes": ["The remaining notes are on the crystal's structure and ground state.", "The crystal's relaxation began in space group C2/c with 12 atoms in the primitive cell, and didn't keep that symmetry."]}, "run_times": {"this_property": ["Our DFT code, r²SCAN single point with Bader charges (24 atoms, 162 k-points, spin-polarised): 4.3 min on 16 vCPUs (Intel Xeon)."]}}